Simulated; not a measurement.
{"formula": "NaSc(SeO3)2", "space_group": "Pnma", "property": "relaxed structure and ground state", "method": {"name": "B3LYP", "program": "dft", "in_general": "The crystal is relaxed with density functional theory in a plane-wave PAW code, using B3LYP, a hybrid functional that was fitted to molecules, with a fifth of exact exchange, with spin. DFT starts from a learned potential's guess (PET-MAD or PET-OMat) where that lies near the starting structure, and from the starting structure too where the guess goes far. A few collinear magnetic orders are tried wherever a moment survives, and the relaxation keeps the starting symmetry unless such an order lowers it. All this is at 0 K, for perfectly ordered crystals, without zero-point energy, spin–orbit coupling, a Hubbard U or long-range dispersion forces. Here r²SCAN relaxes each crystal first and searches its magnetic orders. B3LYP then relaxes it again on a coarser k-mesh, and its energy is corrected to the usual mesh by the change that r²SCAN shows between the two. In HSE06, where we tested it, that leaves an error of about 2 meV per atom in an insulator, and up to 20 in a metal. Where both functionals give a crystal no moments and a gap of over 0.15 eV, and r²SCAN shows that the coarser mesh displaces its structure, that is corrected in the same way."}, "structure": {"cell": {"a": 13.122, "b": 5.538, "c": 8.284}, "sites": [["Na", "4c", 0.0994, 0.25, 0.0162], ["Sc", "4c", 0.3956, 0.25, 0.1988], ["Se", "4c", 0.21, 0.25, 0.4973], ["Se", "4c", 0.4336, 0.25, 0.7815], ["O", "4c", 0.3337, 0.25, 0.4352], ["O", "4c", 0.4697, 0.25, 0.9773], ["O", "8d", -0.0017, 0.514, 0.2025], ["O", "8d", 0.2125, 0.009, 0.6248]], "relaxed_in": "B3LYP", "starting_structure": "a measured one from the Crystallography Open Database", "before_relaxation": {"space_group": "Pnma", "cell": {"a": 12.807, "b": 5.465, "c": 8.141}, "sites": [["Na", "4c", 0.1139, 0.25, 0.0119], ["Sc", "4c", 0.4001, 0.25, 0.1999], ["Se", "4c", 0.2076, 0.25, 0.4948], ["Se", "4c", 0.4312, 0.25, 0.7818], ["O", "4c", 0.3338, 0.25, 0.4359], ["O", "4c", 0.4751, 0.25, 0.9762], ["O", "8d", 0.0029, 0.5123, 0.1993], ["O", "8d", 0.2102, 0.0089, 0.6233]]}}, "values": {"volume_Å3_per_atom": 15.05, "density_g_per_cm3": 3.55, "formation_energy_eV_per_atom": -1.836, "band_gap_eV": 5.78, "least_direct_gap_eV": 5.82, "magnetic_order": "none"}, "measured": ["Measured at 298 K: a = 12.807 Å, b = 5.465 Å and c = 8.141 Å (Song and Ok, Inorganic Chemistry, 2015; COD 4342919). The relaxed volume is 5.7% larger. In the measured cell, the relaxed fractional coordinates put every atom within 0.19 Å of its measured place."], "notes_on_the_results": {"notes": ["Relaxed NaSc(SeO₃)₂: space group Pnma, 40 atoms in the primitive cell, 15.05 Å³ per atom, 3.55 g/cm³", "Neighbours: Na has 8 O (4 at 2.51 to 2.58 and 4 at 2.98 to 2.99 Å) [1 more O at 3.51 Å]. Sc has 6 O at 2.08 to 2.15 Å [ScO₆ octahedron, angles 84 to 94°]. Se1 and Se2 have 3 O at 1.69 to 1.71 Å [SeO₃ trigonal pyramid]. O1 has 1 Se at 1.70 Å, 1 Sc at 2.12 Å (Se–O–Sc 130°) and 2 Na at 2.98 Å. O2 has 1 Se at 1.69 Å and 1 Sc at 2.08 Å (Se–O–Sc 136°). O3 has 1 Se at 1.71 Å, 1 Sc at 2.15 Å (Se–O–Sc 134°) and 2 Na at 2.51 and 2.58 Å. O4 has 1 Se at 1.70 Å, 1 Sc at 2.11 Å (Se–O–Sc 134°) and 1 Na at 2.99 Å. The shortest Na–Se distance is 3.29 Å, Na–Sc 3.57 Å and Na–Na 3.81 Å.", "Formation energy: −1.836 eV per atom, from bcc Na (space group Im-3m), hcp Sc (space group P6_3/mmc, ferromagnetic in the lowest state that our search found in B3LYP, unlike the real metal), trigonal Se (space group P3_121) and O₂ molecules.", "Magnetism: no moments.", "r²SCAN had relaxed the crystal to 14.33 Å³ per atom.", "Band gap (B3LYP): 5.78 eV, indirect, from Γ to a point near k = (0, 0, 0.33). At their nearest, the two edges' k-points lie 0.25 Å⁻¹ apart. The least direct gap is 5.82 eV, at Γ. On this structure r²SCAN's gap is 4.35 eV, and its least direct gap is 4.37 eV. Here k is in the reciprocal axes of the conventional cell."]}, "run_times": {"this_calculation": ["The learned potential PET-MAD, first guess at the structure, which DFT may not use (40 atoms): 17 s on 4 vCPUs (AMD EPYC).", "r²SCAN single point, 3 runs (40 atoms): from 11 s (105 k-points) to 19 s (24 k-points, spin-polarised) on 16 vCPUs (AMD EPYC), summing to 41 s.", "r²SCAN single point (40 atoms, 6 k-points): 10 s on 4 vCPUs (AMD EPYC).", "r²SCAN relaxation (40 atoms, 24 k-points, 5 steps): 22 s on 16 vCPUs (AMD EPYC).", "B3LYP relaxation (40 atoms, 6 k-points, 7 steps): 2.4 min on 16 vCPUs (AMD EPYC).", "r²SCAN single point with band energies, 2 runs (40 atoms, 16 k-points): 12 s (bands at 21 k-points) and 22 s (bands at 59 k-points) on 16 vCPUs (AMD EPYC).", "B3LYP single point with band energies (40 atoms, 18 k-points, bands at 2 k-points): 63 s on 32 vCPUs (Intel Xeon).", "Together these used 1.7 vCPU-hours."]}}